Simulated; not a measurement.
{"formula": "BaCuIrO6", "space_group": "C2", "property": "band gap", "method": {"name": "HSE06, without phonons or spin–orbit coupling", "program": "The DFT code (and the DFT code for the ground state's spin–orbit coupling)", "known_error": "In our one test on a magnet of a 4d or 5d metal HSE06's gap was about 2 eV wider than the measured one, and in 44 magnetic insulators of 3d metals it missed by 0.7 eV on average."}, "notes": ["Whether the gap is direct is judged in the zone of the magnetic cell, which is twice as large as the crystal's primitive cell and folds its bands.", "Spin–orbit coupling, which is left out, may change this gap.", "An atomic sphere holds only a third to three quarters of a 4d or 5d ion's spin.", "The remaining notes are on the crystal's structure and ground state.", "r²SCAN binds monovalent Cu in oxides too weakly against divalent Cu and the metal, by about 0.1 eV for each Cu atom in our test against measurement. So it makes Cu₂O unstable against CuO and Cu, though the real one is stable.", "The magnetic orders were compared without spin–orbit coupling, which is strong on Ir, and can change which is lowest.", "r²SCAN can choose the wrong magnetic order, or give one to a crystal that really has none."], "caution": "Some of these results are doubtful; see the notes after them.", "values": {"band_gap_eV": 1.72, "gap_type": "indirect", "least_direct_gap_eV": 1.78, "band_gap_with_spin_orbit_eV": null, "sizes_of_the_largest_moments_within_atomic_spheres_μB": {"Ir": 0.66, "O": 0.17}}, "structure": {"cell": {"a": 5.481, "b": 8.625, "c": 5.624, "beta": 94.76}, "sites": [["Ba", "2a", 0, 0, 0], ["Cu", "2b", 0, 0.7003, 0.5], ["Ir", "2b", 0, 0.358, 0.5], ["O", "4c", 0.1158, 0.5404, 0.6852], ["O", "4c", 0.1589, 0.2459, 0.7319], ["O", "4c", 0.1979, 0.8469, 0.661]], "relaxed_in": "r²SCAN", "starting_structure": "a calculated one from the Alexandria database"}, "ground_state": {"method": "r²SCAN", "program": "The DFT code, and the DFT code for spin–orbit coupling, in r²SCAN's locally collinear form", "energy_above_hull_meV_per_atom": 76, "band_gap_eV": 0.57, "band_gap_with_spin_orbit_eV": 0.48, "magnetic_order": "antiferromagnetic"}, "notes_on_the_results": {"notes": ["HSE06 can hold up moments and open a false gap in a compound of a 4d or 5d metal that is really a metal, as many ruthenates and molybdates are.", "HSE06 with spin–orbit coupling isn't set up here for magnets. The change that the coupling makes in r²SCAN would leave a gap of 1.63 eV, but what it does to this partly filled shell there needn't hold in HSE06.", "The remaining notes are on the crystal's structure and ground state.", "The two runs' gaps are 0.50 eV with the coupling and 0.59 eV without it, and the gap that is given adds that change to the ground state's own. The spins' common axis was held where it started, and another may be lower in energy.", "With spin–orbit coupling, Ir's spin density can point many ways within each atom, and r²SCAN has no unique form for that. The run with it takes the locally collinear form, which follows the spin's direction at each point. The gap and Ir's spin can depend strongly on that choice, and on the code. The projected form, which is the DFT code's default and takes only the spin along one axis, tends to give narrower gaps, and the multicollinear form wider ones. None is known to be the most accurate."]}, "run_times": {"this_property": ["HSE06 single point with band energies (18 atoms, 36 k-points, bands at 8 k-points, spin-polarised): 87 s on 16 vCPUs (AMD EPYC)."]}}